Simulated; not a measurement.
{"material": "amorphous SiO₂/largely crystalline HfO₂ with an oxide layer of 75% Mo and 25% Te", "family": "dipole layers between amorphous silica and largely crystalline hafnia", "design": {"dopant": "Te", "codopant": "Mo", "share": 75}, "added_cations_1e14_per_cm2": {"Mo": 5.44, "Te": 1.81}, "method": "Learned potentials made this structure. NEP89 quenched the two films, and PET-MAD relaxed them, and then, with every mass set to 25 u, melted the middle of the stack at 5000 K, held it at 3200 K for 4.5 ps, cooled it to 1400 K in 9 ps and then to 100 K, and relaxed it. r²SCAN at 500 eV (PAW, Γ point, dipole correction) then relaxed it for up to 12 steps, towards 0.12 eV/Å. Atoms tagged 0 stayed where the potentials put them, and those tagged 2 moved as one body. The undoped stacks' and crystalline oxides' values were calculated beforehand in the DFT code, with the same PAW files. A threshold shift is the vacuum step of a blank, which is the same stack with a layer of HfO₂, less this stack's.", "check_against_measurements": "This method missed its check: for six elements, differences between mean shifts were 0.32 V off, where 0.25 was allowed and predicting no change gives 0.44. That supports a large change's direction, and not its size. The other quantities are unchecked. No measured shift was compared for Mo. No measured shift was compared for Te.", "limits": "There is no silicon channel, gate metal or fixed charge, and the layer was put at the interface by hand. The potentials have no explicit long-range electrostatics. PET-MAD's energies favour large dipoles more than r²SCAN's do, so it probably exaggerates differences between layers. The slab's free faces can set its gap. The melt's height is fixed by an assumed volume for each oxide, which the added thickness mostly repeats.", "note": "This is one small glass. Its step scatters from glass to glass by 0.6 to 1.2 V, depending on the layer, so only the mean of many is a prediction. A state's shares are as the DFT code divides it among the atoms, and another division would give other shares.", "zero_of_the_shifts": "The blank only adds HfO₂ to HfO₂, which should shift nothing, yet its vacuum step lies 0.26 ± 0.05 V from that of the stack with no layer, for an unknown cause. So the zero of these shifts is unsure by about that much, and those from the blank were mostly more negative than the measured ones.", "threshold_shift_of_all_cells_V": {"mean": -0.479, "standard_error": 0.072, "cells": 123, "mean_from_the_stack_with_no_layer": -0.195}, "r2SCAN": {"vacuum_step_hafnia_less_silica_eV": -0.212, "slab_gap_eV": 1.727, "highest_filled_state_shares": {"O": 0.96, "Si": 0.0, "Hf": 0.04, "Mo": 0.0, "Te": 0.0}, "lowest_empty_state_shares": {"O": 0.38, "Si": 0.0, "Hf": 0.05, "Mo": 0.57, "Te": 0.0}, "threshold_shift_V": -1.127, "largest_force_left_eV_per_angstrom": 0.305, "dopants": {"Mo": {"effective_coordination_number": 3.82, "oxygen_bond_angstrom": 1.782, "share_of_its_oxygens_on_Si": 0.08, "share_of_its_oxygens_on_Hf": 0.54}, "Te": {"effective_coordination_number": 2.96, "oxygen_bond_angstrom": 1.917, "share_of_its_oxygens_on_Si": 0.29, "share_of_its_oxygens_on_Hf": 0.29}}, "Si_O_Si_bridges": 45, "oxygens_on_one_Si": 6, "O_O_bonds": 0}, "structure_from_the_learned_potentials": {"cell_angstrom": [10.5, 10.5, 31.0], "elements": "O Si O O O O Si O O O Si O O O Si O O Si O Si O Si O O O Si O Si Si O Si Si O O O O Si O O O O O Si O O O O O Si Si Si Si O O O O O O O O Si O O Si Si Si O O Si O Si O Hf O O O Hf Hf Hf O O O Hf Hf O O O Hf Hf O O Hf O O O O Hf O O Hf Hf Hf O O O O O O Hf O Hf O O O O O Hf O Hf Hf O Hf O Hf O O O O O O Hf O Hf O O O O O Hf Hf O O O O O O O Mo O Mo O O O Mo Mo O O Mo Mo O O O O O O O O O O Te Te O O O", "tags": "101011110110010110111010100010111101110000100001001010100100000101101100222222211122122112121111122112221122211121212121212121212211221212111211111111111111111111111111111111", "positions_angstrom": [[7.98, 4.058, 17.276], [9.276, 6.598, 8.94], [2.298, 0.166, 11.238], [2.996, 5.014, 5.223], [8.083, 1.715, 11.2], [8.737, 8.374, 11.983], [9.622, 4.566, 12.909], [4.711, 0.156, 12.886], [1.563, 6.036, 6.954], [8.696, 6.286, 10.38], [1.088, 0.925, 12.047], [9.256, 2.443, 7.508], [2.486, 1.594, 8.948], [6.493, 8.887, 13.292], [8.118, 1.306, 7.397], [9.046, 10.096, 10.066], [4.653, 4.951, 12.377], [5.619, 5.34, 8.494], [4.486, 1.425, 10.669], [3.258, 0.593, 9.969], [8.631, 3.296, 13.146], [3.418, 9.474, 7.477], [3.517, 2.627, 12.796], [8.483, 7.932, 8.422], [4.443, 8.48, 11.511], [4.455, 5.193, 5.926], [5.246, 6.572, 5.564], [1.819, 4.564, 6.291], [5.549, 9.493, 12.086], [4.248, 5.209, 7.584], [4.698, 1.651, 12.292], [0.905, 3.632, 10.477], [1.422, 1.201, 13.624], [10.361, 4.472, 11.442], [0.328, 7.123, 8.887], [6.599, 6.705, 11.833], [9.839, 9.312, 11.265], [2.365, 4.186, 11.031], [0.644, 3.569, 8.795], [4.739, 2.2, 7.64], [10.146, 8.079, 6.513], [4.772, 8.794, 6.902], [8.21, 6.874, 11.79], [6.522, 4.073, 7.975], [7.016, 1.912, 6.363], [3.622, 9.763, 9.08], [6.17, 6.789, 8.022], [6.527, 10.089, 10.912], [5.922, 2.996, 6.884], [5.887, 7.631, 6.649], [7.694, 0.508, 10.209], [8.675, 8.676, 6.996], [10.293, 10.48, 12.302], [8.685, 10.321, 7.045], [0.713, 2.141, 11.09], [0.257, 4.085, 6.188], [2.465, 3.141, 6.812], [8.814, 5.965, 12.958], [2.119, 8.528, 7.33], [7.323, 1.287, 8.811], [10.026, 3.853, 7.641], [3.101, 0.407, 6.744], [5.366, 3.873, 5.624], [5.885, 5.31, 11.434], [0.922, 7.451, 7.393], [7.463, 2.85, 12.13], [7.034, 4.182, 11.332], [9.201, 5.213, 8.041], [3.221, 4.195, 12.445], [5.213, 5.37, 10.001], [3.167, 1.871, 7.492], [7.318, 8.254, 6.159], [9.75, 2.35, 24.247], [8.395, 9.353, 25.708], [3.144, 5.849, 25.717], [8.394, 5.849, 25.709], [9.762, 5.848, 24.24], [7.093, 4.097, 25.346], [9.762, 9.351, 24.239], [9.6, 5.631, 22.131], [1.303, 3.162, 21.495], [9.302, 2.42, 21.911], [1.848, 7.599, 25.347], [7.099, 7.6, 25.339], [7.602, 6.111, 20.553], [8.336, 0.613, 23.757], [5.945, 2.352, 25.775], [9.967, 4.367, 17.954], [5.72, 5.528, 20.306], [3.086, 4.092, 23.766], [9.135, 6.144, 17.042], [1.84, 0.601, 25.354], [7.206, 9.487, 20.908], [4.366, 9.384, 22.158], [6.428, 3.845, 20.97], [6.04, 5.845, 18.147], [1.903, 7.327, 17.922], [0.692, 2.35, 25.777], [5.615, 4.097, 23.962], [1.47, 5.399, 15.257], [9.575, 6.567, 20.403], [4.51, 5.85, 24.245], [0.366, 4.097, 23.964], [5.954, 5.855, 25.767], [1.453, 0.602, 16.367], [2.919, 5.646, 17.121], [3.098, 7.602, 23.763], [5.614, 0.604, 23.963], [4.498, 2.351, 24.254], [7.306, 0.967, 18.92], [3.229, 0.485, 21.679], [4.536, 5.813, 22.009], [5.955, 9.348, 25.769], [3.968, 2.341, 22.046], [5.625, 7.601, 23.951], [9.57, 1.61, 15.428], [7.093, 0.602, 25.346], [9.433, 4.182, 19.907], [4.509, 9.351, 24.247], [0.033, 2.222, 20.33], [3.136, 2.352, 25.735], [3.142, 7.612, 21.673], [8.337, 4.091, 23.758], [2.878, 4.213, 21.702], [0.703, 5.853, 25.771], [0.885, 7.151, 16.108], [3.144, 9.353, 25.719], [9.598, 0.188, 20.004], [0.366, 0.604, 23.964], [3.085, 0.613, 23.768], [9.573, 8.247, 16.843], [9.631, 2.24, 18.141], [1.841, 4.097, 25.353], [8.386, 2.352, 25.726], [1.058, 4.084, 16.668], [0.377, 7.6, 23.954], [10.499, 4.682, 14.24], [8.35, 7.602, 23.753], [8.258, 4.116, 21.666], [0.822, 9.443, 20.193], [3.628, 8.508, 17.555], [0.702, 9.347, 25.77], [6.459, 5.284, 15.368], [10.044, 8.283, 21.131], [10.17, 9.358, 15.143], [8.733, 10.141, 17.275], [1.569, 0.831, 20.391], [0.397, 0.512, 15.067], [6.231, 9.14, 18.391], [4.607, 8.933, 18.975], [2.86, 7.006, 9.812], [2.57, 4.978, 13.688], [6.101, 2.29, 12.774], [6.214, 8.685, 15.112], [7.222, 5.666, 16.819], [6.129, 10.252, 15.77], [1.888, 9.314, 21.896], [2.743, 4.028, 18.101], [8.03, 9.809, 19.492], [4.092, 10.441, 19.723], [0.687, 8.498, 10.947], [8.651, 8.146, 18.846], [3.654, 2.852, 17.341], [1.977, 6.007, 21.599], [1.316, 3.316, 18.941], [7.525, 7.699, 16.071], [4.711, 7.928, 15.254], [3.715, 4.52, 19.633], [0.565, 8.839, 18.106], [8.151, 1.46, 17.188], [2.551, 7.768, 11.379], [2.381, 8.1, 19.756], [4.79, 7.525, 20.13], [0.499, 6.075, 18.852]]}, "structure_after_r2SCAN": {"cell_angstrom": [10.5, 10.5, 31.0], "elements": "O Si O O O O Si O O O Si O O O Si O O Si O Si O Si O O O Si O Si Si O Si Si O O O O Si O O O O O Si O O O O O Si Si Si Si O O O O O O O O Si O O Si Si Si O O Si O Si O Hf O O O Hf Hf Hf O O O Hf Hf O O O Hf Hf O O Hf O O O O Hf O O Hf Hf Hf O O O O O O Hf O Hf O O O O O Hf O Hf Hf O Hf O Hf O O O O O O Hf O Hf O O O O O Hf Hf O O O O O O O Mo O Mo O O O Mo Mo O O Mo Mo O O O O O O O O O O Te Te O O O", "tags": "101011110110010110111010100010111101110000100001001010100100000101101100222222211122122112121111122112221122211121212121212121212211221212111211111111111111111111111111111111", "positions_angstrom": [[8.065, 3.721, 17.037], [9.276, 6.598, 8.94], [2.268, 0.11, 11.22], [2.996, 5.014, 5.223], [8.077, 1.692, 11.201], [8.701, 8.37, 12.028], [9.658, 4.502, 12.879], [4.678, 0.178, 12.917], [1.563, 6.036, 6.954], [8.687, 6.304, 10.38], [1.082, 0.892, 12.068], [9.256, 2.443, 7.508], [2.486, 1.594, 8.948], [6.474, 8.911, 13.317], [8.118, 1.306, 7.397], [9.011, 10.068, 10.08], [4.698, 4.854, 12.342], [5.619, 5.34, 8.494], [4.444, 1.423, 10.689], [3.242, 0.584, 9.97], [8.578, 3.312, 13.111], [3.418, 9.474, 7.477], [3.469, 2.644, 12.804], [8.483, 7.932, 8.422], [4.414, 8.502, 11.551], [4.455, 5.193, 5.926], [5.246, 6.572, 5.564], [1.819, 4.564, 6.291], [5.526, 9.518, 12.123], [4.248, 5.209, 7.584], [4.656, 1.667, 12.311], [0.92, 3.588, 10.455], [1.485, 1.064, 13.638], [10.374, 4.427, 11.4], [0.328, 7.123, 8.887], [6.644, 6.632, 11.94], [9.793, 9.306, 11.3], [2.413, 4.08, 10.912], [0.644, 3.569, 8.795], [4.739, 2.2, 7.64], [10.146, 8.079, 6.513], [4.772, 8.794, 6.902], [8.248, 6.847, 11.827], [6.522, 4.073, 7.975], [7.016, 1.912, 6.363], [3.622, 9.763, 9.08], [6.17, 6.789, 8.022], [6.487, 10.1, 10.923], [5.922, 2.996, 6.884], [5.887, 7.631, 6.649], [7.669, 0.494, 10.216], [8.675, 8.676, 6.996], [10.255, 10.486, 12.321], [8.685, 10.321, 7.045], [0.722, 2.106, 11.103], [0.257, 4.085, 6.188], [2.465, 3.141, 6.812], [8.951, 5.959, 12.958], [2.119, 8.528, 7.33], [7.323, 1.287, 8.811], [10.026, 3.853, 7.641], [3.101, 0.407, 6.744], [5.366, 3.873, 5.624], [5.911, 5.288, 11.422], [0.922, 7.451, 7.393], [7.435, 2.845, 12.091], [7.035, 4.145, 11.226], [9.201, 5.213, 8.041], [3.224, 4.2, 12.333], [5.234, 5.453, 9.999], [3.167, 1.871, 7.492], [7.318, 8.254, 6.159], [9.853, 1.905, 24.121], [8.498, 8.908, 25.581], [3.247, 5.404, 25.591], [8.497, 5.404, 25.582], [9.866, 5.403, 24.114], [7.196, 3.652, 25.22], [9.865, 8.906, 24.112], [9.696, 5.182, 22.002], [1.381, 2.798, 21.308], [9.377, 2.002, 21.741], [1.951, 7.154, 25.221], [7.202, 7.155, 25.212], [7.67, 5.738, 20.462], [8.439, 0.168, 23.631], [6.048, 1.906, 25.649], [10.021, 4.011, 17.803], [5.819, 5.133, 20.177], [3.189, 3.647, 23.64], [9.172, 5.844, 16.941], [1.943, 0.156, 25.228], [7.32, 9.093, 20.867], [4.458, 8.951, 22.012], [6.506, 3.435, 20.795], [6.118, 5.459, 18.011], [1.944, 6.986, 17.82], [0.795, 1.905, 25.65], [5.718, 3.652, 23.836], [1.556, 5.165, 15.18], [9.658, 6.146, 20.32], [4.613, 5.405, 24.118], [0.47, 3.652, 23.838], [6.058, 5.41, 25.641], [1.353, 0.477, 16.401], [2.952, 5.314, 16.97], [3.202, 7.157, 23.636], [5.717, 0.159, 23.836], [4.601, 1.906, 24.127], [7.341, 0.6, 18.86], [3.323, 0.055, 21.562], [4.633, 5.377, 21.872], [6.059, 8.903, 25.642], [4.051, 1.911, 21.908], [5.728, 7.156, 23.824], [9.472, 1.309, 15.306], [7.196, 0.157, 25.22], [9.48, 3.814, 19.752], [4.613, 8.906, 24.12], [0.118, 1.832, 20.182], [3.239, 1.908, 25.609], [3.213, 7.187, 21.56], [8.44, 3.646, 23.632], [2.985, 3.784, 21.579], [0.806, 5.408, 25.645], [0.91, 6.859, 15.985], [3.247, 8.908, 25.592], [9.66, -0.204, 19.861], [0.469, 0.159, 23.837], [3.188, 0.168, 23.642], [9.596, 7.949, 16.731], [9.622, 1.877, 18.003], [1.944, 3.652, 25.227], [8.49, 1.906, 25.6], [1.098, 3.76, 16.516], [0.48, 7.155, 23.828], [10.558, 4.446, 14.184], [8.453, 7.157, 23.627], [8.33, 3.686, 21.546], [0.88, 9.056, 20.1], [3.712, 8.087, 17.399], [0.805, 8.902, 25.644], [6.492, 4.985, 15.216], [10.116, 7.874, 21.017], [10.313, 9.112, 15.067], [8.706, 9.814, 17.107], [1.626, 0.43, 20.309], [0.398, 0.317, 15.032], [6.283, 8.756, 18.36], [4.634, 8.524, 18.863], [2.695, 6.754, 10.418], [2.516, 5.089, 13.46], [6.072, 2.301, 12.746], [6.124, 8.359, 15.059], [7.283, 5.336, 16.663], [5.802, 9.787, 15.912], [1.97, 8.887, 21.78], [2.773, 3.667, 17.934], [8.063, 9.433, 19.416], [4.115, 10.047, 19.572], [0.634, 8.477, 10.997], [8.702, 7.822, 18.719], [3.691, 2.519, 17.139], [2.074, 5.583, 21.448], [1.345, 2.914, 18.743], [7.503, 7.387, 15.953], [4.694, 7.463, 14.977], [3.748, 4.096, 19.467], [0.597, 8.484, 17.997], [8.114, 1.12, 17.124], [2.469, 7.938, 11.71], [2.458, 7.732, 19.618], [4.834, 7.101, 19.993], [0.574, 5.693, 18.717]]}, "run_times": ["melt and quench of 2 cells with the learned potential PET-MAD, 64 runs (174 atoms): 2,649 to 7,517 s each on 4 vCPUs (AMD EPYC, Intel Xeon).", "r²SCAN relaxation, 128 runs (174 atoms): 119 to 996 s each on 16 vCPUs (AMD EPYC, Intel Xeon).", "HSE06 single point, 4 runs (174 atoms): 611 to 1,104 s each on 16 vCPUs (AMD EPYC, Intel Xeon)."]}